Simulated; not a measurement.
{"formula": "HfZrNi4", "space_group": "F-43m", "property": "plasma frequency and Fermi velocity", "method": {"name": "r²SCAN", "program": "The DFT code and BoltzTraP2 26.3.1", "known_error": "In our tests on 28 metals, its plasma frequencies missed the measured ones by 13% in the median and were mostly too high, most of all in the magnets Fe and FeSn, at 1.7 and 2.6 times the measured."}, "notes": ["BoltzTraP2 interpolated the bands from 220 irreducible k-points. The sums over the Fermi surface are at 300 K, without spin–orbit coupling. The plasma frequency is Drude's, unscreened. All electrons are taken to have one mean free path λ, which isn't calculated. Correlations that make electrons heavier are left out."], "structure": {"cell": {"a": 6.889}, "sites": [["Hf", "4a", 0, 0, 0], ["Zr", "4c", 0.25, 0.25, 0.25], ["Ni", "16e", 0.6252, 0.6252, 0.6252]], "relaxed_in": "r²SCAN", "starting_structure": "a calculated one from the Alexandria database"}, "values": {"plasma_frequency_eV": 3.21, "rms_fermi_velocity_1e5_m_per_s": 2.6, "resistivity_times_mean_free_path_1e-16_ohm_m2": 13.1}, "ground_state": {"method": "r²SCAN", "program": "dft", "energy_above_hull_meV_per_atom": 65, "magnetic_order": "none"}, "notes_on_the_results": {"notes": ["On their own k-mesh, these sums have 0.79 states per eV and atom at the Fermi level."]}, "run_times": {"this_property": ["r²SCAN single point with band energies, 5 runs (6 atoms, 8×8×8 k-mesh): from 9 s (bands at 45 k-points) to 33 s (bands at 320 k-points) on 4 vCPUs (AMD EPYC), summing to 1.7 min.", "BoltzTraP2, band interpolation and Boltzmann transport, 3 runs (6 atoms, 6 bands): from 6 s (45 irreducible k-points) to 9 s (220 irreducible k-points) on 4 vCPUs (AMD EPYC), summing to 21 s.", "Together these used 8.1 vCPU-minutes."]}}